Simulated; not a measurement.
{"formula": "Pd6As2Se", "space_group": "C2/m", "property": "optical response and colour of a metal", "method": {"name": "r²SCAN", "program": "dft", "known_error": "In our tests on 21 metals, its reflectance near 633 nm missed the measured one by 4 percentage points in the median, but by 19 to 28 in copper, TiN and AuAl₂, and in an earlier test by 38 in VN."}, "notes": ["The spectrum is that of independent particles, without local fields or spin–orbit coupling. The free electrons' damping isn't calculated, but taken as 0.1 eV. The transitions between bands are smeared by 0.1 eV, and their lifetimes, which would smooth peaks and dips, are left out.", "A reflectance is a flat surface's at normal incidence, and the colour is that of its mirror reflection in daylight. They and ε are means over polarisations. The film is free-standing and has that mean ε, and the sunlight is AM1.5G. The sphere is far smaller than the wavelength, and a value for a range is a mean over photon energy.", "The lowest plasmon is taken as the first energy at which ε₁ rises through zero with an ε₂ under 2, or under 5 if that zero is sharp. The strongest peak of energy loss can lie far higher. Over 8 eV ε₁ often grazes zero, so the plasmon can be many eV wide, and another zero could have counted. Its energy hasn't been tested against measurement."], "structure": {"cell": {"a": 8.651, "b": 3.748, "c": 9.059, "beta": 94.03}, "sites": [["Pd", "4i", 0.0348, 0, 0.2968], ["Pd", "4i", 0.3083, 0, 0.123], ["Pd", "4i", 0.3518, 0, 0.4454], ["As", "4i", 0.2666, 0, 0.7078], ["Se", "2a", 0, 0, 0]], "relaxed_in": "r²SCAN", "starting_structure": "a calculated one from the Alexandria database"}, "values": {"unscreened_plasma_energy_of_free_electrons_eV": 3.92, "least_unscreened_plasma_energy_over_polarisations_eV": 3.03, "polarisation_of_plasmon_and_onset": "in the direction in which the crystal conducts best", "lowest_plasmon_eV": 16.38, "interband_onset_eV": null, "reflectance_percent": {"450 nm": 51, "550 nm": 55, "633 nm": 59, "650 nm": 59}, "permittivity_at_633_nm": {"ε1": -5.4, "ε2": 19}, "interband_ε2": {"0.5 eV": 80, "0.75 eV": 45, "1 eV": 37, "1.25 eV": 29, "1.5 eV": 26, "2 eV": 18, "3 eV": 11, "5 eV": 6.5}, "plasmonic_quality_−ε1/ε2_at_633_nm": 0.28, "colour_CIELAB": {"L*": 79, "a*": 1, "b*": 4, "C*": 4}, "sunlight_absorbed_by_an_opaque_piece_percent": 39, "daylight_through_a_10_nm_film_percent": 27, "width_of_hyperbolic_range_eV": 0.0, "absorption_of_a_small_sphere_in_water_um2_per_um3": {"400 to 700 nm": 19, "700 to 1350 nm": 5.1}, "mean_interband_ε2_from_800_to_2500_nm": 40}, "ground_state": {"method": "r²SCAN", "program": "dft", "energy_above_hull_meV_per_atom": 90, "magnetic_order": "none"}, "notes_on_the_results": {"notes": ["The free electrons' plasma energy is 3.92 eV (4.3 perpendicular to the bc plane, 4.3 along b and 3.0 along c). The plasmon is given for light polarised in the direction in which the crystal conducts best. That polarisation's ε₁ first rises through zero at 6.45 eV, but with an ε₂ of 4.1 that is too damped to count as a plasmon. With such a loss a zero counts only if its width is under a fifth of its energy, and this one's width is more than that energy. The lowest zero that is sharp, or has little loss, is the plasmon at 16.38 eV.", "For light polarised in the direction in which the crystal conducts best, the ε₂ of the transitions between bands is already over 1 at 0.3 eV, the lowest energy that is looked at, so no onset is given. A clear window, in which it stays under 1 just above the plasmon, is looked for only where the plasmon lies under 5 eV.", "At 633 nm, depending on the polarisation, the reflectance runs from 55 to 63%, a contrast of 8 points.", "The absorption of a small sphere of it in water has no strong, clear peak between 0.5 and 5 eV, but rises to 68 μm² per μm³ by 5 eV. The sphere's plasmon needs ε₁ near −3.5 and a small ε₂.", "From 5.24 eV to 7.50 eV, ε₁ is negative for one polarisation and positive for another, and that is the widest of several such stretches. But to count as hyperbolic it has to be larger in size than ε₂ in both, and no such range is 0.05 eV wide. Within that stretch it comes nearest at 7.24 eV, where ε is −0.56 + 4.6i along b and 0.70 + 3.6i at 26° from a."]}, "run_times": {"this_property": ["r²SCAN single point with independent-particle optics (9 atoms, 432 k-points, 216-point k-mesh for the optics, 154 bands, k·p interpolation between the k-points): 2.7 min on 4 vCPUs (AMD EPYC)."]}}